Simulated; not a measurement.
{"formula": "Sr4Bi2O9", "space_group": "P2_1/c", "property": "point defect", "of": {"defect": "interstitial H"}, "method": {"name": "HSE06 supercell at one k-point, with the atoms held where r²SCAN left them after a search in PBEsol, and corrected for its size", "program": "VASP 6.6.1, with our DFT code for the band gap and the permittivities, and pydefect 0.10.1 for the correction"}, "notes": ["Charges from +1 to −1 were calculated, in a supercell of 120 atoms whose images lie 10.4 Å apart. There, at one mean-value k-point, away from Γ, VASP relaxed eleven defect structures with PBEsol, and then, with r²SCAN, the best at each charge that the defect held. A relaxation stops, often at its first step in the second functional, once it is predicted to gain under 4 meV more in the first or 8 meV in the second, and that gain is counted. One that runs out of steps may have up to 50 meV left. The size correction (after Kumagai and Oba) uses a static permittivity of 16 to 25 by axis.", "Only its likeliest places were calculated, so a lower one may have been missed. Only the nearest neighbours are listed, so longer bonds may be left out.", "The remaining notes are on the crystal's structure and ground state.", "The gap in r²SCAN is typically 20 to 30% too narrow, by our tests."], "caution": "Some of these results are doubtful; see the notes after them.", "structure": {"cell": {"a": 8.45, "b": 6.124, "c": 19.716, "beta": 114.96}, "sites": [["Sr", "4e", 0.0718, 0.0525, 0.8293], ["Sr", "4e", 0.1592, 0.001, 0.6673], ["Sr", "4e", 0.2499, 0.5528, 0.0097], ["Sr", "4e", 0.4177, 0.0477, 0.1667], ["Bi", "2a", 0, 0, 0], ["Bi", "2b", 0.5, 0, 0], ["Bi", "4e", 0.3303, 0.5069, 0.8376], ["O", "4e", 0.0912, 0.2107, 0.5548], ["O", "4e", 0.143, 0.6637, 0.5986], ["O", "4e", 0.1518, 0.0513, 0.3792], ["O", "4e", 0.194, 0.1896, 0.2462], ["O", "4e", 0.2166, 0.7133, 0.2788], ["O", "4e", 0.2256, 0.5388, 0.4666], ["O", "4e", 0.4623, 0.0336, 0.6907], ["O", "4e", 0.4697, 0.2046, 0.9065], ["O", "4e", 0.4967, 0.7176, 0.9353]], "relaxed_in": "r²SCAN", "starting_structure": "a guess, made by putting other elements into another crystal's structure, and relaxing or resizing it with learned potentials"}, "values": {"host_band_gap_eV": 2.36, "stable_charges": null, "transition_levels": [{"charges": "+1/-1", "above_valence_band_eV": null, "below_conduction_band_eV": null}]}, "ground_state": {"method": "r²SCAN", "program": "our DFT code", "energy_above_hull_meV_per_atom": 0, "magnetic_order": "none"}, "notes_on_the_results": {"notes": ["VASP then ran HSE06 on two of the defect's structures and on the perfect cell, with the atoms held. Those are the states that were stable in r²SCAN or might become so, and the hybrid hasn't tested any other charge. The valence-band top is the perfect cell's highest level, moved by r²SCAN's step from its k-point to the true top, and the gap of 2.4 eV is HSE06's by our DFT code. These values leave out spin–orbit coupling, which widens the ground state's gap by 0.03 eV.", "As the Fermi level rises through the gap, the defect's charge seems to go from +1 to −1. (+1/−1) isn't settled: at a charge of 0, the search for a trapped electron found only one that has at most a quarter of its orbital on any one atom, and whose depth this method can't give. Such a carrier can still be a small polaron that one atom shares with its neighbours. By r²SCAN or r²SCAN+rVV10, with the self-interaction taken out, most that we examined had over two thirds of their orbital on seven atoms. Whatever that state's energy, the charges +1 and −1 cross 1.90 eV above the valence-band top and 0.46 eV below the conduction-band bottom, so the donor level is at least that deep. The charge of −1 may not be stable at all, since the state at a charge of 0 may lie lower.", "Counting from the valence-band top, the study from r²SCAN's energies, in the same gap, has (+1/−1) unsettled at 1.99 eV.", "At a charge of +1, it has 1 O at 1.03 Å. At a charge of −1, it has 1 O at 0.99 Å."], "on_the_method": {"known_error": "This sort of defect wasn't checked systematically, but donors' levels deeper than 0.1 eV were 0.3 eV from measured ones on average, and anion vacancies' 0.5 eV."}}, "run_times": {"this_property": ["Our DFT code, r²SCAN single point (60 atoms, 12 k-points): 12 s on 16 vCPUs (Intel Xeon).", "Our DFT code, HSE06 single point with band energies (60 atoms, 8 k-points, bands at 3 k-points): 4.8 min on 32 vCPUs (Intel Xeon).", "Our DFT code, r²SCAN single point with band energies (60 atoms, 30 k-points, bands at 4 k-points): 33 s on 16 vCPUs (Intel Xeon).", "Our DFT code, r²SCAN DFPT Γ-point phonons, permittivity and Born charges with their ground state (60 atoms, 24 k-points, further k-points of its own for the field's response): 22 min on 16 vCPUs (Intel Xeon).", "pydefect, finite-size charge corrections, 19 runs: 2 to 4 s each on 4 vCPUs, summing to 57 s.", "Its runs, timed or not, include those on the perfect crystal, and the semilocal search for the defect's structures."]}}